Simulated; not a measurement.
{"formula": "BaCoTe2O8", "space_group": "C2/m", "property": "band gap", "method": {"name": "HSE06, without phonons or spin–orbit coupling, but for the values that name the coupling", "program": "dft", "known_error": "In our tests on 44 magnetic insulators of 3d metals, HSE06 missed the measured gap, mostly an edge of absorption, by 0.7 eV on average, and was usually too wide."}, "notes": ["Whether the gap is direct is judged in the zone of the magnetic cell, which is twice as large as the crystal's primitive cell and folds its bands.", "Excitations within a partly filled d shell can absorb light far below this gap.", "That is with the moments along c, and is only an estimate, since a magnet's band edges may be other states in the two methods.", "The remaining notes are on the crystal's structure and ground state.", "r²SCAN+U can choose the wrong magnetic order, or give one to a crystal that really has none."], "values": {"band_gap_eV": 2.53, "gap_type": "direct", "least_direct_gap_eV": 2.53, "band_gap_with_spin_orbit_eV": 2.53, "sizes_of_the_largest_moments_within_atomic_spheres_μB": {"Co": 2.6}}, "structure": {"cell": {"a": 8.49, "b": 5.839, "c": 7.936, "beta": 95.4}, "sites": [["Ba", "2a", 0, 0, 0], ["Co", "2c", 0, 0, 0.5], ["Te", "4i", 0.3774, 0, 0.7032], ["O", "4i", 0.236, 0, 0.5169], ["O", "4i", 0.3061, 0, 0.9127], ["O", "8j", -0.0013, 0.2431, 0.2989]], "relaxed_in": "r²SCAN+U (U = 2.3 eV on Co)", "starting_structure": "a calculated one from the Alexandria database"}, "ground_state": {"method": "r²SCAN+U", "program": "dft", "energy_above_hull_meV_per_atom": 159, "band_gap_eV": 1.75, "band_gap_with_spin_orbit_eV": 1.75, "magnetic_order": "antiferromagnetic"}, "notes_on_the_results": {"notes": ["Spin–orbit coupling doesn't change the gap in r²SCAN+U on this structure, and so is taken not to change HSE06's."]}, "run_times": {"this_property": ["HSE06 single point with band energies (24 atoms, 24 k-points, bands at 4 k-points, spin-polarised): 75 s on 16 vCPUs (AMD EPYC)."]}}